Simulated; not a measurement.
{"formula": "Sr6Br7Cl5", "space_group": "Amm2", "property": "effective masses", "method": {"name": "r²SCAN+rVV10 without spin–orbit coupling or phonons, as the bare bands' conductivity masses, averaged over each edge's carriers at 300 K", "program": "The DFT code and BoltzTraP2 26.3.1", "known_error": "We have no test on bands as narrow as its holes', whose masses depend strongly on the functional, and whose real carriers often hop as small polarons, while in our tests the electrons' masses of 12 semiconductors were 8% off HSE06's."}, "notes": ["A carrier's mass is the harmonic mean over directions.", "The distance to the next band is the least at one k-point, among the states within 0.1 eV of the edge.", "A density-of-states mass gives the effective density of states at 300 K, and can lie under the conductivity mass where a band isn't parabolic.", "Values are capped at 50 mₑ. A heavier mass is only rough, and the interpolation's noise can make it far too light.", "The remaining notes are on the crystal's structure and ground state.", "The gap of a halide in r²SCAN+rVV10 is typically 25 to 35% too narrow, by our tests."], "structure": {"cell": {"a": 13.684, "b": 10.05, "c": 9.439}, "sites": [["Sr", "2a", 0, 0, 0], ["Sr", "2b", 0.5, 0, 0.4885], ["Sr", "4c", 0.1716, 0, 0.4803], ["Sr", "4c", 0.3336, 0, 0.9845], ["Br", "2a", 0, 0, 0.6849], ["Br", "4e", 0.5, 0.1988, 0.9815], ["Br", "8f", 0.1676, 0.1985, 0.9973], ["Cl", "2a", 0, 0, 0.3002], ["Cl", "4c", 0.3336, 0, 0.6792], ["Cl", "4c", 0.3374, 0, 0.2906]], "relaxed_in": "r²SCAN+rVV10", "starting_structure": "a calculated one from the Alexandria database"}, "values": {"electron_mass_mₑ": 0.42, "electron_masses_by_direction_mₑ": {"along a": 0.39, "along b": 0.41, "along c": 0.46}, "electron_density_of_states_mass_mₑ": 0.41, "effective_density_of_conduction_states_at_300_K_per_cm3": 6.6e+18, "conduction_bottom_at": "Γ", "distance_to_the_next_conduction_band_eV": 0.37, "hole_mass_mₑ": 5.6, "hole_masses_by_direction_mₑ": {"along b": 2.7, "along c": 6.3, "along a": "over 50"}, "hole_density_of_states_mass_mₑ": 4.2, "effective_density_of_valence_states_at_300_K_per_cm3": 2.2e+20, "valence_top_at": "Γ", "distance_to_the_next_valence_band_eV": 0.15}, "ground_state": {"method": "r²SCAN+rVV10", "program": "dft", "energy_above_hull_meV_per_atom": 99, "magnetic_order": "none"}, "notes_on_the_results": {"notes": ["Holes, whose edge lies at Γ: 2.73 mₑ along b, 6.28 along c and 91 along a, with a harmonic mean of 5.59. Their density-of-states mass, with all bands and valleys, is 4.23 mₑ. At the edge's own wavevector, the next band lies 0.20 eV lower. Among the states within 0.1 eV of the edge, that vertical distance falls to about 0.15 eV."]}, "run_times": {"this_property": ["r²SCAN+rVV10 single point with band energies, 5 runs (18 atoms, 16 k-points): from 14 s (bands at 24 k-points) to 90 s (bands at 320 k-points) on 16 vCPUs (Intel Xeon), summing to 4.5 min.", "BoltzTraP2, band interpolation and Boltzmann transport (18 atoms, 10 bands, 192 irreducible k-points): 3 s on 4 vCPUs (Intel Xeon).", "Together these used 72 vCPU-minutes."]}}